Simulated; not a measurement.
{"formula": "MoO(PO4)", "space_group": "Cc", "property": "spontaneous polarisation and its reversal", "method": {"name": "r²SCAN+U (U = 2.7 eV on Mo), by the Berry phase along a path from a relaxed non-polar structure, at 0 K", "program": "The DFT code, with our own scripts for that structure, the path, the branch and the barrier", "known_error": "In our tests on 22 ferroelectric phases, the polarisation at 0 K was typically 28% from the one measured at finite temperature and usually too high, by half or more in all five with barriers under 5 meV per atom. At worst it was 6.6 times the measured one in SrBi₂Ta₂O₉ and 3.5 times in Sn₂P₂S₆, or 1.9 and 2.3 times other published values, which we took up only after seeing those misses. No measurement tests the barrier or the field."}, "notes": ["The polarisation is the change from the reference, a non-polar structure halfway to the reversed crystal, on the one branch that the Berry phase follows over 6 points of a path from there to the crystal, which are interpolated and not relaxed. It is the charge that this route carries, and one that moves other atoms, or turns whole molecules, can give another size or the opposite sign.", "The components add as vectors along the cell's oblique axes, and so aren't projections.", "The shifts of the crystal's sites run from the reference to the crystal, and are measured from the mean of the O atoms.", "The reference is the top of the path. Another route could be easier.", "The remaining notes are on the crystal's structure and ground state.", "The gap in r²SCAN+U may be too narrow, but a U on Mo or W can also open a gap in a crystal that is really a metal.", "r²SCAN+U can choose the wrong magnetic order, or give one to a crystal that really has none.", "A U can give moments to a compound with one d electron that really has none, as it does the metal SrVO₃, and VO₂, whose ions really pair."], "caution": "Some of these results are doubtful; see the notes after them.", "structure": {"cell": {"a": 7.456, "b": 7.125, "c": 7.38, "beta": 117.78}, "sites": [["Mo", "4a", 0, 0.2311, 0], ["P", "4a", 0.2071, 0.3667, 0.7092], ["O", "4a", 0.0513, 0.4933, 0.5417], ["O", "4a", 0.1019, 0.2342, 0.7935], ["O", "4a", 0.2131, 0.1681, 0.212], ["O", "4a", 0.3104, 0.2391, 0.6181], ["O", "4a", 0.3667, 0.4866, 0.8818]], "relaxed_in": "r²SCAN+U (U = 2.7 eV on Mo)", "starting_structure": "a calculated one from the Materials Project"}, "values": {"spontaneous_polarisation_μC_per_cm2": 50.7, "switching_barrier_upper_bound_meV_per_atom": 30.6, "polar_well_depth_upper_bound_meV_per_atom": null, "ideal_switching_field_upper_bound_MV_per_cm": null, "its_components_along_the_axes_μC_per_cm2": {"a": 49.0, "c": 49.2}, "quanta_between_branches_μC_per_cm2": {"a": 68.9, "c": 68.2}, "shifts_along_the_polarisation_Å": {"Mo": 0.31, "P": -0.01, "O1": 0.06, "O2": -0.06, "O3": 0.03, "O4": 0.02, "O5": -0.04}, "reference_band_gap_eV": 0.75, "reference_energy_above_the_crystal_meV_per_atom": null, "reference_structure": {"space_group": "C2/c", "cell": {"a": 7.427, "b": 7.29, "c": 7.319, "beta": 120.01}, "sites": [["Mo", "4a", 0, 0, 0], ["P", "4e", 0, 0.3834, 0.25], ["O", "4e", 0, 0.9387, 0.25], ["O", "8f", 0.0075, 0.2604, 0.4241], ["O", "8f", 0.1901, 0.4909, 0.8419]]}}, "ground_state": {"method": "r²SCAN+U", "program": "dft", "energy_above_hull_meV_per_atom": 6, "magnetic_order": "antiferromagnetic"}, "notes_on_the_results": {"notes": ["Relaxed with its symmetry held, the reference came out 30.6 meV per atom above the crystal. It is given with its own axes, origin and order of sites.", "The ideal field, which is too unsure to be given as a value, came out as 12.8 MV/cm, from the path's steepest slope of the energy against the polarisation, with the whole crystal turning over at once. Real crystals switch at far lower fields, by moving the walls between domains, if they don't break down first.", "The path has a gap at every point that was calculated.", "With a U this crystal's electrons have several states, which weren't searched again in the reference. That could therefore lie lower, so its energy, the well's depth and the field aren't given as values. Where a reference slides back into the crystal, it is relaxed again from a symmetric filling of the orbitals, which can leave it tens of meV per atom too high.", "The remaining notes are on the crystal's structure and ground state.", "The crystal lies 6 meV per atom above another structure of this formula, one from the Materials Project in space group P4/n."]}, "run_times": {"this_property": ["r²SCAN+U relaxation, 2 runs (28 atoms, spin-polarised): 18 s (60 k-points, 2 steps) and 25 s (36 k-points, 8 steps) on 16 vCPUs (AMD EPYC).", "r²SCAN+U single point (28 atoms, 5×5×5 k-mesh, spin-polarised): 29 s on 16 vCPUs (AMD EPYC).", "r²SCAN+U single point with band energies, 2 runs (28 atoms, 5×5×5 k-mesh, spin-polarised): 22 s (bands at 20 k-points) and 38 s (bands at 121 k-points) on 16 vCPUs (AMD EPYC).", "r²SCAN+U single point with Berry-phase polarisation, 6 runs (28 atoms, 4×4×4 k-mesh, spin-polarised): 72 to 91 s each on 16 vCPUs (AMD EPYC), summing to 8.2 min.", "Together these used 2.8 vCPU-hours."]}}